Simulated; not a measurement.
{"formula": "Cu3MgO4", "space_group": "Pmm2", "property": "band gap and magnetic moments under pressure", "method": {"name": "r²SCAN, from cells of slightly less and more volume with the shape and atoms relaxed, at 0 K", "program": "dft", "known_error": "In our tests of r²SCAN on nine mostly stiff crystals without moments, the gap's dE/d ln V was on average 1.0 eV from the measured one and its dE/dP 7 meV per GPa, though a soft crystal's error per GPa can be many times that, and those tests say nothing of a magnet's slopes."}, "notes": ["The remaining notes are on the crystal's structure and ground state.", "r²SCAN can choose the wrong magnetic order, or give one to a crystal that really has none."], "caution": "Some of these results are doubtful; see the notes after them.", "structure": {"cell": {"a": 3.965, "b": 18.828, "c": 3.207}, "sites": [["Cu", "1a", 0, 0, 0], ["Cu", "2g", 0, 0.1687, 0.2012], ["Cu", "2g", 0, 0.3317, 0.202], ["Cu", "2h", 0.5, 0.0825, 0.5499], ["Cu", "2h", 0.5, 0.4184, 0.5324], ["Mg", "1b", 0, 0.5, 0.9875], ["Mg", "2h", 0.5, 0.2504, 0.7472], ["O", "1c", 0.5, 0, 0.9068], ["O", "1d", 0.5, 0.5, 0.8886], ["O", "2g", 0, 0.0791, 0.4934], ["O", "2g", 0, 0.2504, 0.8449], ["O", "2g", 0, 0.4236, 0.4761], ["O", "2h", 0.5, 0.1732, 0.2627], ["O", "2h", 0.5, 0.3266, 0.2584]], "relaxed_in": "r²SCAN", "starting_structure": "a calculated one from the Alexandria database"}, "values": {"gap_slope_with_pressure_meV_per_GPa": -6.2, "gap_slope_with_log_volume_eV": 0.62, "least_direct_gap_slope_with_log_volume_eV": 0.45, "log_moment_slope_with_log_volume": 0.13, "hydrostatic_bulk_modulus_GPa": 99.2}, "ground_state": {"method": "r²SCAN", "program": "dft", "energy_above_hull_meV_per_atom": 56, "band_gap_eV": 0.1, "magnetic_order": "antiferromagnetic"}, "notes_on_the_results": {"notes": ["With 1% less and more volume (steps of 0.01 in ln V), and the shape and atoms relaxed, in the same magnetic order, the pressure changes by +1.02 and −0.97 GPa, which is a bulk modulus of 99.2 GPa. Each 1% of volume changes a by 0.05%, b by 0.39% and c by 0.56%.", "The r²SCAN gap changes by −6 meV when squeezed and by +6 meV when stretched, so dE/d ln V is 0.62 eV and dE/dP is −6.2 meV per GPa.", "The least direct gap changes by −5 meV when squeezed and by +4 meV when stretched, so its dE/d ln V is 0.45 eV and its dE/dP is −4.5 meV per GPa.", "The integral of the spin density's size, which is 0.29 μB per atom, changes by −0.13% when squeezed and by +0.14% when stretched, so d ln m/d ln V is 0.13.", "Its elastic constants didn't settle whether the structure is mechanically stable, and these results are for it with its symmetry kept.", "A slope of under 1 eV in the volume is within the method's error, so even its sign is unsure.", "The remaining notes are on the crystal's structure and ground state.", "In its magnetic order, a distortion shifts atoms by up to 0.01 Å, which is averaged out in the structure that is given.", "Without a U, the gap in r²SCAN of a compound with moments on an open d shell can be several times too narrow."]}, "run_times": {"this_property": ["r²SCAN relaxation in a fixed cell, 7 runs (48 atoms, 192 k-points, spin-polarised): from 3.0 min (2 steps) to 5.6 min (5 steps) on 16 vCPUs (AMD EPYC), summing to 28 min.", "r²SCAN single point with band energies, 3 runs (48 atoms, 192 k-points, spin-polarised): from 3.9 min (bands at 108 k-points) to 5.7 min (bands at 178 k-points) on 16 vCPUs (AMD EPYC), summing to 15 min.", "Together these used 11 vCPU-hours."]}}